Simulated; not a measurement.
{"formula": "Ti5SiB2", "space_group": "I4/mcm", "property": "plasma frequency and Fermi velocity", "method": {"name": "r²SCAN", "program": "The DFT code and BoltzTraP2 26.3.1", "known_error": "In our tests on 28 metals, its plasma frequencies missed the measured ones by 13% in the median and were mostly too high, most of all in the magnets Fe and FeSn, at 1.7 and 2.6 times the measured."}, "notes": ["BoltzTraP2 interpolated the bands from 625 irreducible k-points. The sums over the Fermi surface are at 300 K, without spin–orbit coupling. The plasma frequency is Drude's, unscreened. All electrons are taken to have one mean free path λ, which isn't calculated. Correlations that make electrons heavier are left out.", "These are the figures of the magnetic order that is given, and can change much with that order.", "The remaining notes are on the crystal's structure and ground state.", "r²SCAN can give a metal moments that are too large, or that the real one lacks, and can choose the wrong order."], "values": {"plasma_frequency_eV": 2.35, "rms_fermi_velocity_1e5_m_per_s": 2.09, "resistivity_times_mean_free_path_1e-16_ohm_m2": 20.9, "lowest_plasma_frequency_eV": 2.35, "highest_plasma_frequency_eV": 2.36, "resistivity_times_mean_free_path_along_best_axis_1e-16_ohm_m2": 19.0, "resistivity_times_mean_free_path_along_worst_axis_1e-16_ohm_m2": 22.0, "spin_polarisation_of_current_percent": 34}, "structure": {"cell": {"a": 6.122, "c": 11.467}, "sites": [["Ti", "4c", 0, 0, 0], ["Ti", "16l", 0.1723, 0.6723, 0.1358], ["Si", "4a", 0, 0, 0.25], ["B", "8h", 0.3917, 0.8917, 0]], "relaxed_in": "r²SCAN", "starting_structure": "a calculated one from the Open Quantum Materials Database"}, "ground_state": {"method": "r²SCAN", "program": "dft", "energy_above_hull_meV_per_atom": 45, "magnetic_order": "ferromagnetic"}, "notes_on_the_results": {"notes": ["The plasma frequency is 2.35 eV in the ab plane and 2.36 along c, with a root mean square of 2.35.", "The resistivity times λ is 22.0 × 10⁻¹⁶ Ω m² in the ab plane and 19.0 along c, with a harmonic mean of 20.9.", "The mean plasma frequency is 1.93 eV for the majority spin and 1.35 eV for the minority spin, which add in squares. In these sums the two spins have 0.25 and 0.40 states per eV and atom, with root-mean-square velocities of 2.74 and 1.53 × 10⁵ m/s. With one relaxation time, the current's spin polarisation is 34%, in favour of the majority spin."]}, "run_times": {"this_property": ["r²SCAN single point with band energies, 7 runs (16 atoms, 432 k-points, spin-polarised): from 18 s (bands at 46 k-points) to 61 s (bands at 320 k-points) on 16 vCPUs (AMD EPYC), summing to 4.8 min.", "BoltzTraP2, band interpolation and Boltzmann transport, 4 runs (16 atoms, 18 bands): from 5 s (46 irreducible k-points) to 9 s (625 irreducible k-points) on 4 vCPUs (Intel Xeon), summing to 25 s.", "Together these used 79 vCPU-minutes."]}}